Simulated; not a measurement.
{"formula": "Rb3HoAc2Te6", "space_group": "C2/m", "property": "effective masses", "method": {"name": "r²SCAN+rVV10 without spin–orbit coupling or phonons, as the bare bands' conductivity masses, averaged over each edge's carriers at 300 K", "program": "Our DFT code and BoltzTraP2 26.3.1", "known_error": "We have no test with 4f electrons in the core, and in our tests against HSE06 with spin–orbit coupling, r²SCAN's mean masses were 8% off for the electrons of 12 semiconductors and 13% off for the holes of nine, which were mostly too light."}, "notes": ["A carrier's mass is the harmonic mean over directions.", "The distance to the next band is the least at one k-point, among the states within 0.1 eV of the edge.", "Spin–orbit coupling on its heavy atoms can change the masses markedly.", "Real 4f levels, which are left out, can lie within the gap, and then take the place of a band edge.", "Coordinates of k are in the reciprocal axes of the conventional cell.", "The remaining notes are on the crystal's structure and ground state.", "Ho is calculated as trivalent, with its 4f electrons held in the core, so their moment and levels are left out. Its PAW file is pslibrary's, regenerated with an added f projector that was set by agreement with VASP.", "The ground state leaves out spin–orbit coupling, which may narrow its gap.", "The gap in r²SCAN+rVV10 is usually too narrow, but the 4f levels that are left out, above all Pr's and Tb's, can really lie inside a wide gap, and make the real one narrower still."], "values": {"electron_mass_mₑ": 0.52, "electron_masses_by_direction_mₑ": {"along b": 0.45, "at 7° from a": 0.48, "at 7° from the normal to the ab plane": 0.68}, "electron_density_of_states_mass_mₑ": 1.2, "effective_density_of_conduction_states_at_300_K_per_cm3": 3.3e+19, "conduction_bottom_at": "zone-boundary point k = (0, 1, 0)", "distance_to_the_next_conduction_band_eV": 0.19, "hole_mass_mₑ": 0.79, "hole_masses_by_direction_mₑ": {"along a": 0.58, "along b": 0.59, "normal to the ab plane": 2.6}, "hole_density_of_states_mass_mₑ": 1.3, "effective_density_of_valence_states_at_300_K_per_cm3": 3.9e+19, "valence_top_at": "Γ", "distance_to_the_next_valence_band_eV": 0.0}, "structure": {"cell": {"a": 8.178, "b": 14.166, "c": 8.873, "beta": 107.96}, "sites": [["Rb", "2a", 0, 0, 0], ["Rb", "4g", 0, 0.3281, 0], ["Ho", "2d", 0, 0.5, 0.5], ["Ac", "4h", 0, 0.166, 0.5], ["Te", "4i", 0.2578, 0, 0.712], ["Te", "8j", 0.2268, 0.3431, 0.7101]], "relaxed_in": "r²SCAN+rVV10", "starting_structure": "a calculated one from the Alexandria database"}, "ground_state": {"method": "r²SCAN+rVV10", "program": "our DFT code", "energy_above_hull_meV_per_atom": 13, "magnetic_order_without_4f_moments": "none"}, "run_times": {"this_property": ["Our DFT code, r²SCAN+rVV10 single point with band energies, 6 runs (12 atoms, 3×3×3 k-mesh): from 28 s (bands at 38 k-points) to 2.2 min (bands at 320 k-points) on 16 vCPUs (Intel Xeon), summing to 8.3 min.", "BoltzTraP2, band interpolation and Boltzmann transport (12 atoms, 6 bands, 785 irreducible k-points): 20 s on 4 vCPUs (Intel Xeon).", "Together these used 2.2 vCPU-hours."]}}